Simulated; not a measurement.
{"formula": "AgGaS2", "space_group": "I-42d", "property": "the optical frequencies, with the atoms that move in each", "method": {"name": "lattice dynamics at Γ, starting from the crystal as relaxed in BEEF-vdW", "program": "VASP 6.6.1", "run_in": "BEEF-vdW", "as_run": ["VASP calculated the vibrations at Γ from displacements in BEEF-vdW, for the relaxed crystal."], "in_general": "The harmonic frequencies at the zone centre of the primitive cell are calculated in the ground state's own method and magnetic order, for a metal or an insulator. They leave out the longitudinal shift, anharmonicity and the rest of the zone, so they can't show that a crystal is stable. Against 15 or more crystals' measurements, r²SCAN's and HSE06's highest frequency was typically 2 or 3% off, more if soft. Our DFT code gives the force constants, or VASP the forces on displaced atoms, from which our own scripts take them. The scripts impose the crystal's symmetry and the acoustic sum rule, and find the modes."}, "notes": ["VASP calculated the vibrations at Γ from displacements in BEEF-vdW, for the relaxed crystal."], "values": {"lowest_optical_vibration_at_Γ_in_cm⁻¹": 32, "highest_vibration_at_Γ_without_the_longitudinal_shift_in_cm⁻¹": 330}, "structure": {"cell": {"a": 5.866, "c": 10.566}, "sites": [["Ag", "4a", 0, 0, 0], ["Ga", "4b", 0, 0, 0.5], ["S", "8d", 0.2913, 0.25, 0.125]], "relaxed_in": "BEEF-vdW", "starting_structure": "a measured one from the Crystallography Open Database"}, "notes_on_the_results": {"notes": ["Optical vibrations at Γ in cm⁻¹, each with the element that has the largest share of its kinetic energy: 32 (×2, 83% Ag), 52 (93% Ag), 57 (50% Ag), 87 (×2, 45% Ag), 147 (×2, 65% Ga), 181 (76% Ga), 189 (80% S), 198 (×2, 86% S), 222 (100% S), 264 (100% S), 291 (×2, 58% S), 302 (80% S), 327 (82% S), 327 (100% S), 330 (×2, 84% S). In a polar crystal these are the transverse frequencies.", "Each element's frequency in cm⁻¹, if one of its atoms moved in every primitive cell, all in step, with the other atoms held, as a root mean square over sites and directions: Ag 75, Ga 188 and S 255. The root mean square of all the frequencies at Γ, with the three acoustic ones as zero, is 207 cm⁻¹."]}, "run_times": {"this_calculation": ["VASP, BEEF-vdW forces in one displaced cell for Γ phonons, 14 runs (8 atoms): from 2.0 min (147 k-points) to 14 min (600 k-points) on 16 vCPUs, summing to 89 min."]}}